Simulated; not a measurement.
{"material": "amorphous Ta₀.₆Hf₀.₄O₂.₃ on monolayer WS₂", "family": "amorphous insulators on monolayer channels", "design": {"channel": "WS2", "host": "Ta", "guest": "Hf", "share": 0.4, "nitrogen": 0}, "what": "one periodic stack of amorphous Ta₀.₆Hf₀.₄O₂.₃ and monolayer WS₂, with two interfaces", "formula": "Hf13Ta20W12H8O80S24", "method": "A stack is periodic, with one perfect trigonal prismatic sheet of 12 formula units between the two faces of a film of the insulator. The film was melted and quenched alone by the learned potential PET-MAD, with every mass set to 25 u, and four hydrogens on each face, which extra anions balance (two H₂O in an oxide). Restraints kept it within 21 Å, the anions apart, and each hydrogen on an anion near its face. That potential, with D3's dispersion, laid the sheet on the film and set the stack's height. Then r²SCAN+rVV10 relaxed its atoms for up to about eight steps at Γ, and r²SCAN at one other k-point lined up the sheet and the film's middle by the potentials at their atoms. The insulator's edges are medians over 6 cells of the glass alone, which PET-MAD quenched and r²SCAN relaxed. They are from PBE0 with 1/ε∞ of exact exchange, in one snapshot of PET-MAD's zero-point and 300 K vibrations. The sheet is cut from the 2H crystal, as r²SCAN+rVV10 relaxes that. Its edges are the free sheet's in HSE06, each moved as spin–orbit coupling moves r²SCAN's. The code is our DFT code, but for the crystal, the spin–orbit shifts and the glass's ε∞, which are VASP's.", "check_against_measurements": {"summary": "This method failed its check, against 20 barriers for holes by photoemission on MoS₂ and WS₂ of one or more layers. A change of insulator was 1.31 eV off (root mean square), where 0.5 was allowed and predicting no change gives 1.28. The values were 1.0 eV off, and the worst, one each of TiO₂ and ZnO, 2.5 eV. Three changes of channel on silica were 0.95 eV off, against 0.57. Six conduction edges by internal photoemission were from 0.4 eV too low to 1.4 eV too high. These figures are from before hydrogen was tethered to the anions in the melt. The channel's gap, which the barrier for electrons subtracts, is unchecked, as are the density, the permittivity and the bonds.", "properties": {}}, "caveats": ["The barriers rest on the dipoles of the film's faces, which the potential and the assumed amount of hydrogen set, and the standard errors leave that out. The potential feels no long-range field, and nothing keeps a film unpolarised. So a stack's barriers are for the film's middle, between faces whose own can differ by 2 eV. An insulator that is grown on a sheet may meet it quite differently, and its screening of the sheet's gap isn't included.", "A stack has a gap if r²SCAN gives it over 0.3 eV at its one k-point. The others are averaged in, and the mean is unsound if they are the majority.", "By our own rule, a cell is partly crystallised if its cations' strongest Bragg peak is over half a perfect crystal's. Glassy ones have 0.15 to 0.4 of it, and some lie between.", "The hybrid's gaps of these glasses can miss those of real films by about 2 eV either way. Silica's is 9.9 eV against a measured 8.9 (Afanas'ev and Stesmans, 2000).", "The quick quench leaves defects in some films, such as molecules of water, or silicon with under four anions."], "this_stack": {"electron_barrier_ev": 1.088, "hole_barrier_ev": 2.456, "r2scan_gap_at_one_k_point_ev": 2.445}, "mean_of_all_stacks": {"electron_barrier_ev": 1.111, "hole_barrier_ev": 2.431, "percent_with_a_gap": 100.0}, "partly_crystallised": false, "strongest_bragg_peak_of_the_cations": 0.339, "closest_pair_across_without_hydrogen": {"atoms": "S–O", "angstrom": 2.81}, "hydrogens_on_no_anion": 0, "oxygens_with_two_or_more_hydrogens": 2, "quench_ps": 13.8, "structure_from_learned_potential": {"lattice_angstrom": [[10.97, 0.0, 0.0], [-5.485, 9.5, 0.0], [0.0, 0.0, 24.311]], "sites_fractional": [["W", 0.1862, 0.6752, 0.0635], ["S", 0.8526, 0.3423, 0.001], ["S", 0.8533, 0.3428, 0.1295], ["W", 0.3528, 0.009, 0.064], ["S", 0.0189, 0.6744, 0.9997], ["S", 0.0213, 0.6775, 0.1279], ["W", 0.1861, 0.1752, 0.0647], ["S", 0.8523, 0.8425, 0.9993], ["S", 0.8534, 0.8417, 0.1276], ["W", 0.3524, 0.5083, 0.0643], ["S", 0.0198, 0.1761, 0.0006], ["S", 0.019, 0.1752, 0.1289], ["W", 0.519, 0.8413, 0.0641], ["S", 0.1855, 0.5073, 0.9999], ["S", 0.1868, 0.5101, 0.1286], ["W", 0.5191, 0.3416, 0.0648], ["S", 0.1874, 0.0102, 0.9997], ["S", 0.1863, 0.0083, 0.1284], ["W", 0.6862, 0.6759, 0.064], ["S", 0.3523, 0.3415, 0.0008], ["S", 0.353, 0.3427, 0.129], ["W", 0.8535, 0.0087, 0.0642], ["S", 0.519, 0.6749, 0.9997], ["S", 0.5196, 0.6751, 0.1279], ["W", 0.6865, 0.1764, 0.0652], ["S", 0.3537, 0.8428, 0.9995], ["S", 0.3521, 0.8419, 0.1273], ["W", 0.8541, 0.5091, 0.0651], ["S", 0.5208, 0.1763, 0.0005], ["S", 0.5189, 0.175, 0.1288], ["W", 0.0203, 0.8428, 0.0635], ["S", 0.6878, 0.5088, 0.0014], ["S", 0.6864, 0.5098, 0.1287], ["W", 0.0195, 0.3424, 0.0649], ["S", 0.6863, 0.01, 0.0006], ["S", 0.6866, 0.0079, 0.1284], ["O", 0.8858, 0.2107, 0.8848], ["O", 0.5016, 0.803, 0.5552], ["O", 0.4838, 0.0483, 0.536], ["O", 0.5234, 0.2455, 0.4686], ["Ta", 0.6586, 0.9358, 0.259], ["Hf", 0.7019, 0.9245, 0.4059], ["Ta", 0.6619, 0.2044, 0.3229], ["O", 0.9909, 0.2402, 0.445], ["O", 0.7933, 0.0718, 0.5811], ["O", 0.8191, 0.6697, 0.3156], ["O", 0.3002, 0.3725, 0.2687], ["O", 0.2646, 0.1531, 0.7118], ["Hf", 0.8684, 0.2227, 0.5164], ["O", 0.293, 0.4818, 0.7377], ["O", 0.4748, 0.7816, 0.4304], ["O", 0.6043, 0.623, 0.5831], ["Ta", 0.8727, 0.4086, 0.682], ["Ta", 0.1966, 0.2773, 0.332], ["Hf", 0.9513, 0.3598, 0.392], ["O", 0.2645, 0.7197, 0.4982], ["O", 0.1129, 0.4561, 0.8235], ["O", 0.3183, 0.4891, 0.5013], ["O", 0.5249, 0.374, 0.8988], ["O", 0.6228, 0.8717, 0.3311], ["O", 0.2433, 0.7462, 0.825], ["O", 0.7219, 0.1134, 0.7926], ["O", 0.6577, 0.5873, 0.824], ["O", 0.342, 0.9449, 0.4538], ["O", 0.895, 0.5683, 0.6501], ["Ta", 0.2852, 0.6071, 0.7999], ["O", 0.2018, 0.1016, 0.4507], ["O", 0.0357, 0.1039, 0.3181], ["Hf", 0.4697, 0.2873, 0.6945], ["O", 0.0819, 0.3593, 0.3351], ["O", 0.5032, 0.3605, 0.7701], ["Hf", 0.585, 0.1669, 0.602], ["O", 0.5763, 0.358, 0.5696], ["Hf", 0.9239, 0.8939, 0.3113], ["O", 0.7694, 0.147, 0.3699], ["O", 0.6782, 0.0212, 0.4751], ["Hf", 0.179, 0.2637, 0.476], ["O", 0.2006, 0.6488, 0.6133], ["O", 0.1333, 0.9525, 0.8009], ["O", 0.7571, 0.5372, 0.4281], ["O", 0.8783, 0.4029, 0.7566], ["O", 0.6897, 0.1273, 0.258], ["O", 0.034, 0.3973, 0.6657], ["Ta", 0.245, 0.5468, 0.6738], ["O", 0.0983, 0.8969, 0.291], ["O", 0.9899, 0.5605, 0.2548], ["Ta", 0.1858, 0.7516, 0.4255], ["O", 0.9406, 0.673, 0.7738], ["O", 0.0005, 0.1672, 0.7738], ["O", 0.0386, 0.7797, 0.4383], ["O", 0.3939, 0.5507, 0.847], ["O", 0.8148, 0.6054, 0.5311], ["Hf", 0.8499, 0.7461, 0.4657], ["O", 0.6667, 0.7421, 0.4499], ["O", 0.0864, 0.102, 0.6341], ["O", 0.2945, 0.1575, 0.3311], ["Ta", 0.7777, 0.6815, 0.7667], ["Ta", 0.2915, 0.9927, 0.3121], ["Ta", 0.9317, 0.007, 0.5831], ["O", 0.2467, 0.8256, 0.3553], ["O", 0.2779, 0.2603, 0.8378], ["O", 0.1811, 0.8796, 0.6907], ["Ta", 0.3383, 0.1003, 0.497], ["Hf", 0.1586, 0.1331, 0.7802], ["Ta", 0.4505, 0.4478, 0.5683], ["O", 0.8078, 0.8993, 0.2478], ["O", 0.5431, 0.4822, 0.4897], ["O", 0.2861, 0.4747, 0.6011], ["Hf", 0.8019, 0.6749, 0.6138], ["O", 0.5465, 0.53, 0.3675], ["Ta", 0.2119, 0.5645, 0.5491], ["Ta", 0.4589, 0.4227, 0.836], ["O", 0.6816, 0.9329, 0.7033], ["O", 0.49, 0.7839, 0.7866], ["Ta", 0.691, 0.4027, 0.4981], ["O", 0.5402, 0.9878, 0.637], ["O", 0.3173, 0.2563, 0.5333], ["O", 0.868, 0.8955, 0.3916], ["O", 0.2814, 0.368, 0.4039], ["O", 0.7158, 0.6299, 0.6952], ["O", 0.2037, 0.6517, 0.7281], ["O", 0.226, 0.9915, 0.5588], ["O", 0.7163, 0.9403, 0.8696], ["Ta", 0.5908, 0.8515, 0.6325], ["O", 0.3675, 0.0015, 0.242], ["O", 0.7708, 0.8523, 0.6231], ["Ta", 0.6727, 0.9276, 0.7787], ["O", 0.9034, 0.9023, 0.518], ["Hf", 0.1459, 0.7955, 0.767], ["O", 0.8105, 0.3962, 0.3515], ["O", 0.668, 0.2863, 0.6741], ["Ta", 0.7001, 0.5047, 0.3504], ["O", 0.099, 0.5587, 0.4137], ["Hf", 0.9274, 0.2786, 0.8066], ["Ta", 0.4795, 0.8942, 0.4946], ["Hf", 0.4732, 0.5701, 0.4361], ["O", 0.4881, 0.0699, 0.347], ["O", 0.8151, 0.3424, 0.4616], ["O", 0.5973, 0.3397, 0.3048], ["O", 0.0313, 0.179, 0.538], ["O", 0.3997, 0.1299, 0.6354], ["O", 0.4441, 0.4054, 0.6459], ["O", 0.8113, 0.8619, 0.7802], ["Ta", 0.1898, 0.0036, 0.6366], ["O", 0.9912, 0.8517, 0.612], ["O", 0.4434, 0.6957, 0.6647], ["O", 0.7579, 0.3006, 0.5579], ["O", 0.4981, 0.8289, 0.2253], ["O", 0.0362, 0.4248, 0.5349], ["H", 0.0222, 0.6023, 0.219], ["H", 0.4036, 0.9406, 0.2296], ["H", 0.9811, 0.6316, 0.2748], ["H", 0.3773, 0.3595, 0.2576], ["H", 0.9566, 0.2479, 0.9131], ["H", 0.7803, 0.04, 0.8821], ["H", 0.6176, 0.4328, 0.9141], ["H", 0.7421, 0.8796, 0.8887]]}, "structure_after_r2scan": {"lattice_angstrom": [[10.97, 0.0, 0.0], [-5.485, 9.5, 0.0], [0.0, 0.0, 24.311]], "sites_fractional": [["W", 0.1995, 0.6588, 0.0706], ["S", 0.8663, 0.3258, 0.0079], ["S", 0.8669, 0.3271, 0.1373], ["W", 0.3664, 0.9932, 0.0707], ["S", 0.0321, 0.6577, 0.0063], ["S", 0.0348, 0.6611, 0.1354], ["W", 0.1991, 0.1591, 0.0721], ["S", 0.8654, 0.8264, 0.0065], ["S", 0.8689, 0.8242, 0.1352], ["W", 0.3663, 0.4926, 0.0724], ["S", 0.0324, 0.1591, 0.0076], ["S", 0.033, 0.1589, 0.1372], ["W", 0.5315, 0.8246, 0.0717], ["S", 0.1996, 0.4907, 0.0071], ["S", 0.1994, 0.4937, 0.1366], ["W", 0.5328, 0.3258, 0.0722], ["S", 0.2002, 0.9945, 0.0062], ["S", 0.1989, 0.9913, 0.1354], ["W", 0.6997, 0.6594, 0.0717], ["S", 0.3656, 0.3259, 0.0081], ["S", 0.3662, 0.3254, 0.1369], ["W", 0.8672, 0.9921, 0.0723], ["S", 0.5321, 0.6583, 0.0072], ["S", 0.5334, 0.6596, 0.1367], ["W", 0.6995, 0.1606, 0.0726], ["S", 0.3669, 0.826, 0.0061], ["S", 0.3638, 0.8256, 0.1345], ["W", 0.8669, 0.4928, 0.0722], ["S", 0.5347, 0.161, 0.0071], ["S", 0.5313, 0.1585, 0.1365], ["W", 0.0335, 0.826, 0.0702], ["S", 0.7007, 0.4925, 0.0082], ["S", 0.7, 0.4933, 0.1369], ["W", 0.0328, 0.3256, 0.0724], ["S", 0.7, 0.9933, 0.0083], ["S", 0.6987, 0.9919, 0.1364], ["O", 0.8821, 0.2152, 0.8736], ["O", 0.4913, 0.8079, 0.5496], ["O", 0.4945, 0.0737, 0.5318], ["O", 0.5124, 0.2619, 0.4615], ["Ta", 0.671, 0.9537, 0.2517], ["Hf", 0.7078, 0.9457, 0.4055], ["Ta", 0.6479, 0.2109, 0.3229], ["O", 0.9783, 0.2486, 0.4461], ["O", 0.7815, 0.0569, 0.5808], ["O", 0.8012, 0.679, 0.3127], ["O", 0.2792, 0.3842, 0.2675], ["O", 0.2593, 0.1432, 0.7037], ["Hf", 0.8604, 0.2251, 0.5213], ["O", 0.287, 0.4802, 0.7338], ["O", 0.4825, 0.8132, 0.4235], ["O", 0.5989, 0.6462, 0.5824], ["Ta", 0.8667, 0.3957, 0.6598], ["Ta", 0.1808, 0.284, 0.331], ["Hf", 0.9379, 0.3667, 0.3934], ["O", 0.2659, 0.7319, 0.4927], ["O", 0.1061, 0.4544, 0.8177], ["O", 0.311, 0.5023, 0.4953], ["O", 0.5366, 0.3943, 0.9041], ["O", 0.6807, 0.8987, 0.3254], ["O", 0.2377, 0.7432, 0.8232], ["O", 0.7299, 0.1063, 0.7837], ["O", 0.6438, 0.546, 0.8109], ["O", 0.3359, 0.9575, 0.4526], ["O", 0.8957, 0.5675, 0.6413], ["Ta", 0.2794, 0.6061, 0.7967], ["O", 0.191, 0.1133, 0.4514], ["O", 0.0176, 0.1121, 0.3177], ["Hf", 0.4649, 0.2908, 0.6913], ["O", 0.062, 0.3639, 0.3361], ["O", 0.4366, 0.3206, 0.7719], ["Hf", 0.5785, 0.151, 0.6065], ["O", 0.591, 0.3832, 0.563], ["Hf", 0.9019, 0.9031, 0.3103], ["O", 0.7543, 0.1549, 0.3724], ["O", 0.6818, 0.0358, 0.4768], ["Hf", 0.1701, 0.2766, 0.4762], ["O", 0.2074, 0.6641, 0.6105], ["O", 0.1592, 0.9685, 0.797], ["O", 0.7494, 0.5541, 0.4244], ["O", 0.8799, 0.377, 0.7356], ["O", 0.6883, 0.138, 0.2592], ["O", 0.0465, 0.4063, 0.6527], ["Ta", 0.2422, 0.5491, 0.6705], ["O", 0.079, 0.9027, 0.2943], ["O", 0.9763, 0.564, 0.2706], ["Ta", 0.1787, 0.7605, 0.4237], ["O", 0.9433, 0.6724, 0.7709], ["O", 0.0286, 0.1714, 0.7705], ["O", 0.0362, 0.7941, 0.4363], ["O", 0.3932, 0.5528, 0.8445], ["O", 0.8103, 0.6205, 0.5261], ["Hf", 0.8472, 0.7644, 0.4607], ["O", 0.6596, 0.7543, 0.4466], ["O", 0.0872, 0.1059, 0.6306], ["O", 0.2782, 0.1656, 0.3276], ["Ta", 0.773, 0.6663, 0.7611], ["Ta", 0.2733, 0.9967, 0.3113], ["Ta", 0.9307, 0.0076, 0.5826], ["O", 0.2402, 0.8328, 0.3535], ["O", 0.2697, 0.2595, 0.8534], ["O", 0.1793, 0.876, 0.6866], ["Ta", 0.3333, 0.1137, 0.4947], ["Hf", 0.1997, 0.1579, 0.781], ["Ta", 0.4494, 0.4624, 0.566], ["O", 0.8184, 0.9153, 0.2373], ["O", 0.5358, 0.5015, 0.4866], ["O", 0.2888, 0.4867, 0.5947], ["Hf", 0.8028, 0.6774, 0.6086], ["O", 0.5322, 0.5329, 0.366], ["Ta", 0.2118, 0.5795, 0.5459], ["Ta", 0.4468, 0.4167, 0.8413], ["O", 0.6734, 0.9167, 0.6989], ["O", 0.4825, 0.7798, 0.7829], ["Ta", 0.6772, 0.4223, 0.4906], ["O", 0.5292, 0.9699, 0.6347], ["O", 0.318, 0.2733, 0.5314], ["O", 0.8734, 0.9113, 0.3954], ["O", 0.2659, 0.3719, 0.4021], ["O", 0.712, 0.6167, 0.6897], ["O", 0.2073, 0.6571, 0.7252], ["O", 0.2298, 0.003, 0.5557], ["O", 0.71, 0.943, 0.8665], ["Ta", 0.5911, 0.838, 0.6263], ["O", 0.3496, 0.9929, 0.2428], ["O", 0.7808, 0.8539, 0.6257], ["Ta", 0.6673, 0.9166, 0.7742], ["O", 0.9033, 0.9127, 0.5155], ["Hf", 0.1475, 0.7983, 0.7642], ["O", 0.7847, 0.396, 0.359], ["O", 0.6506, 0.2908, 0.6732], ["Ta", 0.6862, 0.5119, 0.3461], ["O", 0.0829, 0.5662, 0.414], ["Hf", 0.9326, 0.2721, 0.7939], ["Ta", 0.4782, 0.9117, 0.4916], ["Hf", 0.4665, 0.5881, 0.4328], ["O", 0.4731, 0.0818, 0.3465], ["O", 0.7982, 0.3479, 0.4727], ["O", 0.5945, 0.3511, 0.2981], ["O", 0.0246, 0.1879, 0.5393], ["O", 0.4002, 0.1369, 0.6312], ["O", 0.4412, 0.4095, 0.6412], ["O", 0.7949, 0.8401, 0.7798], ["Ta", 0.1899, 0.0065, 0.6356], ["O", 0.9938, 0.8527, 0.6077], ["O", 0.4437, 0.6897, 0.6612], ["O", 0.7801, 0.2979, 0.5818], ["O", 0.496, 0.8325, 0.2346], ["O", 0.037, 0.437, 0.5318], ["H", 0.0398, 0.5804, 0.2403], ["H", 0.3914, 0.9327, 0.2369], ["H", 0.9698, 0.6485, 0.2723], ["H", 0.3523, 0.3689, 0.2529], ["H", 0.9503, 0.2596, 0.9024], ["H", 0.7731, 0.0459, 0.8756], ["H", 0.6363, 0.428, 0.9048], ["H", 0.7452, 0.8897, 0.8854]]}, "definitions": "The barrier for holes is the channel's valence edge less the insulator's, and that for electrons is the insulator's conduction edge less the channel's. By our own rule, the glass's valence edge passes over one filled level for every 20 anions, which in oxides usually puts it 0.2 to 0.7 eV under the highest, and with nitrogen can put it further. Its conduction edge passes over up to as many empty levels that are spread over fewer than ten atoms.", "run_times": ["r²SCAN and HSE06 on the channel in our DFT code, 2 runs (3 to 12 atoms): 22 to 28 s each on 16 vCPUs (AMD EPYC, Intel Xeon).", "melt, quench and vibrations of the glass with PET-MAD, 6 runs (99 atoms): 2,014 to 2,420 s each on 4 vCPUs (AMD EPYC).", "r²SCAN relaxation of the glass in our DFT code, 6 runs (99 atoms): 110 to 450 s each on 16 vCPUs (AMD EPYC, Intel Xeon).", "levels of the glass in our DFT code, once with HSE06 and twice with dielectric-dependent PBE0, 6 runs (99 atoms): 310 to 580 s each on 16 vCPUs (AMD EPYC, Intel Xeon).", "melt and quench of the film with PET-MAD, 16 runs (121 atoms): 1,759 to 2,041 s each on 4 vCPUs (AMD EPYC).", "relaxation of the sheet on the film with PET-MAD and D3, 16 runs (157 atoms): 430 to 992 s each on 4 vCPUs (AMD EPYC).", "r²SCAN+rVV10 relaxation of the stack in our DFT code, 16 runs (157 atoms): 80 to 158 s each on 16 vCPUs (AMD EPYC, Intel Xeon)."]}